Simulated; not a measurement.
{"formula": "BaB2Se4", "space_group": "Cc", "property": "point defect", "of": {"defect": "K on Ba's site"}, "method": {"name": "HSE06 supercell at one k-point, with the atoms held where r²SCAN+rVV10 left them after a search in PBEsol, and corrected for its size", "program": "VASP 6.6.1, with our DFT code for the band gap and the permittivities, and pydefect 0.10.1 for the correction", "known_error": "Only two deep acceptors' levels were checked, which were 0.06 and 0.13 eV deeper than measured; it binds localised holes less deeply than our study in r²SCAN, by up to 2 eV in the widest gaps."}, "notes": ["Charges from +1 to −1 were calculated, in a supercell of 56 atoms whose images lie 11.7 Å apart. There, at one mean-value k-point, away from Γ, VASP relaxed ten defect structures with PBEsol, and then, with r²SCAN+rVV10, the best at each charge that the defect held. A relaxation stops, often at its first step in the second functional, once it is predicted to gain under 4 meV more in the first or 8 meV in the second, and that gain is counted. One that runs out of steps may have up to 50 meV left. The size correction (after Kumagai and Oba) uses a static permittivity of 9.0 to 10.7 by axis.", "Only the nearest neighbours are listed, so longer bonds may be left out.", "The remaining notes are on the crystal's structure and ground state.", "The gap in r²SCAN+rVV10 is typically 20 to 30% too narrow, by our tests."], "caution": "Some of these results are doubtful; see the notes after them.", "structure": {"cell": {"a": 6.927, "b": 16.517, "c": 6.38, "beta": 112.34}, "sites": [["Ba", "4a", 0, 0.1556, 0], ["B", "4a", 0.0821, 0.4798, 0.9101], ["B", "4a", 0.3109, 0.1352, 0.588], ["Se", "4a", 0.105, 0.2191, 0.5301], ["Se", "4a", 0.2712, 0.4854, 0.7311], ["Se", "4a", 0.3088, 0.0475, 0.7906], ["Se", "4a", 0.4904, 0.1399, 0.4133]], "relaxed_in": "r²SCAN+rVV10", "starting_structure": "a guess, made by putting other elements into another crystal's structure, and relaxing or resizing it with learned potentials"}, "values": {"host_band_gap_eV": 2.92, "stable_charges": [0, -1], "further_charges_may_be_stable": true, "transition_levels": [{"charges": "0/-1", "above_valence_band_eV": null, "below_conduction_band_eV": null}]}, "ground_state": {"method": "r²SCAN+rVV10", "program": "our DFT code", "energy_above_hull_meV_per_atom": 0, "magnetic_order": "none"}, "notes_on_the_results": {"notes": ["VASP then ran HSE06 on three of the defect's structures and on the perfect cell, with the atoms held. Those are the states that were stable in r²SCAN or might become so, and the hybrid hasn't tested any other charge. The valence-band top is the perfect cell's highest level, moved by r²SCAN's step from its k-point to the true top, and the gap of 2.9 eV is HSE06's by our DFT code.", "As the Fermi level rises through the gap, the defect's charge goes from 0 to −1. (0/−1) isn't settled: at a charge of 0, the study in r²SCAN, with self-interaction taken out, traps its hole, and the hybrid binds it less than that study does, and by under 0.6 eV if at all, on a structure from that study. It isn't known whether the defect can turn positive.", "Counting from the valence-band top, the study from r²SCAN+rVV10's energies, in the same gap, has (0/−1) at 0.56 eV. That study's energy at a charge of 0 isn't plain r²SCAN's, whose self-interaction tends to spread a carrier. The trapped hole's energy is taken from its orbital, as calculated in the same structure without that carrier.", "At a charge of −1, it has 10 Se at 3.33 to 4.15 Å and 4 B at 3.57 to 4.05 Å, where Ba had 10 Se at 3.35 to 4.06 Å and 4 B at 3.56 to 4.00 Å.", "With self-interaction taken out, the study in r²SCAN traps a hole 0.56 eV from the valence-band top, at a charge of 0. Methods can differ by half an eV or more on such a carrier, even on one structure.", "These further numbers aren't settled. A state at a charge of 0 isn't counted, since a carrier is bound less than in r²SCAN with its self-interaction taken out. If it is counted, then by HSE06's own states, at 0 and −1, (0/−1) lies 0.29 eV above the valence-band top. The energy of so spread a hole depends on the cell. At its one k-point, the perfect crystal's highest filled level lies 0.13 eV below the valence-band top, and the hole gains up to 0.10 eV by exchange with itself.", "No starting structure put a second hole into the first one's distortion, so a state with two may lie lower than any here, which would deepen its level or add one.", "HSE06 often makes so wide a gap too narrow, by a few tenths of an eV or, in the widest, by over 2 eV, so levels may lie further from one edge or both than is given, and one just inside the true gap may be missed."]}, "run_times": {"this_property": ["Our DFT code, r²SCAN single point, 2 runs (14 atoms): 16 s (32 k-points) and 33 s (120 k-points) on 4 vCPUs (AMD EPYC).", "Our DFT code, r²SCAN single point with band energies (14 atoms, 32 k-points, bands at 80 k-points): 21 s on 16 vCPUs (AMD EPYC).", "Our DFT code, r²SCAN single point with band energies, 2 runs (14 atoms, 32 k-points): 22 s (bands at 15 k-points) and 26 s (bands at 25 k-points) on 4 vCPUs (AMD EPYC).", "Our DFT code, HSE06 single point with band energies (14 atoms, 32 k-points, bands at 3 k-points): 2.9 min on 16 vCPUs (AMD EPYC).", "Our DFT code, r²SCAN single point with band energies (14 atoms, 60 k-points, bands at 4 k-points): 22 s on 4 vCPUs (AMD EPYC).", "Our DFT code, r²SCAN DFPT Γ-point phonons, permittivity and Born charges with their ground state (14 atoms, 48 k-points, further k-points of its own for the field's response): 75 s on 16 vCPUs (AMD EPYC).", "pydefect, finite-size charge corrections, 21 runs: 2 to 3 s each on 4 vCPUs, summing to 47 s.", "Its runs, timed or not, include those on the perfect crystal, and the semilocal search for the defect's structures."]}}